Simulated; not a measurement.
{"formula": "Te3Se", "space_group": "Im-3m", "property": "relaxed structure and formation energy", "method": {"name": "r²SCAN+rVV10", "program": "dft"}, "notes": ["A learned potential took the relaxation's first steps, and DFT finished it. No distortion of lower symmetry was looked for, except any that an order of spins or orbitals brings, so the crystal may be unstable against one.", "The values with spin–orbit coupling rest on a further run, with no atom moved. All the others leave it out.", "The hull is built from a list of measured and predicted phases of these elements, in the same method. Most of those were relaxed by a learned potential and then loosely by DFT, which in a few left the potential's cell as it was.", "The states at the Fermi level are averaged over about 0.1 eV.", "The formation energy is relative to trigonal Te and trigonal Se."], "structure": {"cell": {"a": 6.169}, "sites": [["Te", "6b", 0, 0.5, 0.5], ["Se", "2a", 0, 0, 0]], "relaxed_in": "r²SCAN+rVV10", "before_relaxation": {"source": "a calculated one from the Alexandria database", "space_group": "Im-3m", "cell": {"a": 6.224}, "sites": [["Te", "6b", 0, 0.5, 0.5], ["Se", "2a", 0, 0, 0]]}}, "values": {"formation_energy_eV_per_atom": 0.107, "energy_above_hull_meV_per_atom": 122, "cohesive_energy_eV_per_atom": 2.45, "band_gap_eV": 0.0, "states_at_fermi_level_per_eV_per_atom": 0.53, "unenhanced_sommerfeld_coefficient_mJ_per_K2_per_mol_of_atoms": 1.25, "density_g_per_cm3": 6.53, "volume_Å3_per_atom": 29.35, "magnetic_order": "none", "formation_energy_with_spin_orbit_eV_per_atom": 0.102, "band_gap_with_spin_orbit_eV": 0.0, "states_at_fermi_level_with_spin_orbit_per_eV_per_atom": 0.53, "dimensions_of_bonding": 3, "is_polar": false, "nearest_neighbours_Å": {"Te–Se": 3.08, "Te–Te": 3.08}, "neighbours": {"Te": "4 Te at 3.08 Å and 2 Se at 3.08 Å", "Se": "6 Te at 3.08 Å"}, "lowest_mixture_of_other_formulas": [{"formula": "Te2Se", "space_group": "C2", "share_of_atoms": 0.75, "formation_energy_eV_per_atom": -0.019, "structure_is_from": "our own calculations"}, {"formula": "Te", "share_of_atoms": 0.25}], "energy_above_that_mixture_meV_per_atom": 122}, "notes_on_the_results": {"notes": ["Another structure of this formula, one from the Materials Project in space group P6_3/mmc, lies 126 meV per atom above the crystal.", "No lower state came from starting with parallel or opposed spins."], "on_the_method": {"known_error": "On compounds with a large volume per atom in our tests, it missed measured formation enthalpies by 0.06 eV per atom and volumes by 1.7% on average. Its competing phases and elements may have used any of our builds. Put on one zero, their energies agreed within 0.13 meV per atom in nine of ten, but about one magnetic run in fifty ended in another state."}}, "run_times": {"relaxation_and_ground_state": ["The learned potential PET-MAD, first guess at the structure, which DFT may not use (4 atoms): 8 s on 4 vCPUs (AMD EPYC).", "r²SCAN+rVV10 single point, 7 runs: from 4 s (4 atoms, 7×7×7 k-mesh, light settings) to 14 s (8 atoms, 128 k-points, spin-polarised, light settings) on 4 vCPUs (AMD EPYC), summing to 55 s.", "r²SCAN+rVV10 relaxation (4 atoms, 7×7×7 k-mesh, 5 steps): 9 s on 4 vCPUs (AMD EPYC).", "r²SCAN+rVV10 relaxation (4 atoms, 13×13×13 k-mesh, 4 steps): 9 s on 16 vCPUs (AMD EPYC).", "r²SCAN+rVV10 single point with band energies (4 atoms, 8×8×8 k-mesh, bands at 72 k-points): 12 s on 4 vCPUs (AMD EPYC).", "r²SCAN+rVV10 single point with density of states (4 atoms, 11×11×11 k-mesh): 12 s on 4 vCPUs (AMD EPYC).", "r²SCAN+rVV10+SOC single point with density of states (4 atoms, 11×11×11 k-mesh): 14 s on 16 vCPUs (AMD EPYC).", "Together these used 13 vCPU-minutes."]}}